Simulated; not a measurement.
{"formula": "CuTi2O2(PO4)2", "space_group": "P2_1/c", "property": "a calculation that gave no result", "of": {"calculation": "magnetocrystalline anisotropy", "settings": {"functional": "r2SCAN", "self-consistent": false}}, "method": {"name": "magnetocrystalline anisotropy, for the crystal as relaxed in r²SCAN+U (U = 3 eV on Cu and 1.4 eV on Ti)", "program": "dft"}, "notes": ["The remaining notes are on the crystal's structure and ground state.", "A crystal with this formula and space group has been made, but this one began from another, predicted structure, and needn't have the same arrangement of atoms.", "In our tests on ten oxides and oxychlorides of divalent Cu, the gap in r²SCAN with a U missed measured ones by 0.4 eV on average, and was from 1.0 too narrow to 0.4 too wide.", "r²SCAN+U can choose the wrong magnetic order, or give one to a crystal that really has none."], "caution": "The crystal's structure or ground state is in some doubt; see the notes after the results.", "structure": {"cell": {"a": 7.269, "b": 7.097, "c": 7.446, "beta": 117.93}, "sites": [["Cu", "2a", 0, 0, 0], ["Ti", "4e", 0.2636, 0.2209, 0.796], ["P", "4e", 0.2506, 0.6326, 0.0015], ["O", "4e", 0.0577, 0.7382, 0.3974], ["O", "4e", 0.2254, 0.1551, 0.0035], ["O", "4e", 0.2424, 0.5202, 0.1732], ["O", "4e", 0.2494, 0.4995, 0.8392], ["O", "4e", 0.4424, 0.7403, 0.5886]], "relaxed_in": "r²SCAN+U (U = 3 eV on Cu and 1.4 eV on Ti)", "starting_structure": "a calculated one from the Open Quantum Materials Database"}, "ground_state": {"method": "r²SCAN+U", "program": "dft", "energy_above_hull_meV_per_atom": 0, "magnetic_order": "antiferromagnetic", "kind_of_order_is_decided_in_this_method": false}, "notes_on_the_results": {"notes": ["The anisotropy is not settled, since second variation couldn't be solved, and self-consistent runs alone aren't made for an order of so low a symmetry. The finest k-mesh has 36 points, with a smearing of 0.05 eV.", "The remaining notes are on the crystal's structure and ground state.", "The magnetic order is undecided, since the lowest states are too close to rank with confidence.", "The gap depends on the order: in r²SCAN+U and on the same k-points, another state, with a net moment of 1.0 μB per formula unit, has a gap that is 0.09 eV narrower."]}, "run_times": {"this_calculation": ["r²SCAN single point with force-theorem magnetic anisotropy, stopped by an error (30 atoms, 36 k-points, spin-polarised): 45 s on 16 vCPUs (AMD EPYC).", "r²SCAN single point (30 atoms, 36 k-points, spin-polarised): 30 s on 16 vCPUs (AMD EPYC).", "pymatgen, Ewald sums of magnetic dipoles: 1 s on 4 vCPUs (AMD EPYC).", "Together these used 20 vCPU-minutes."]}}